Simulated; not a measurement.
{"formula": "BaSrTi2O6", "space_group": "P4/mmm", "property": "effective masses", "method": {"name": "r²SCAN without spin–orbit coupling or phonons, as the bare bands' conductivity masses, averaged over each edge's carriers at 300 K", "program": "The DFT code and BoltzTraP2 26.3.1", "known_error": "In our tests against HSE06 with spin–orbit coupling, r²SCAN's mean masses were 8% off for the electrons of 12 semiconductors and 13% off for the holes of nine, which were mostly too light."}, "notes": ["A carrier's mass is the harmonic mean over directions.", "The distance to the next band is the least at one k-point, among the states within 0.1 eV of the edge.", "The remaining notes are on the crystal's structure and ground state.", "The gap in r²SCAN is typically 20 to 30% too narrow, by our tests."], "structure": {"cell": {"a": 3.951, "c": 7.899}, "sites": [["Ba", "1a", 0, 0, 0], ["Sr", "1b", 0, 0, 0.5], ["Ti", "2h", 0.5, 0.5, 0.2551], ["O", "1c", 0.5, 0.5, 0], ["O", "1d", 0.5, 0.5, 0.5], ["O", "4i", 0, 0.5, 0.2583]], "relaxed_in": "r²SCAN", "starting_structure": "a calculated one from the Alexandria database"}, "values": {"electron_mass_mₑ": 0.71, "electron_masses_by_direction_mₑ": {"in the ab plane": 0.71, "along c": 0.71}, "electron_density_of_states_mass_mₑ": 2.5, "effective_density_of_conduction_states_at_300_K_per_cm3": 9.8e+19, "conduction_bottom_at": "Γ", "distance_to_the_next_conduction_band_eV": 0.0, "hole_mass_mₑ": 1.9, "hole_masses_by_direction_mₑ": {"in the ab plane": 1.9, "along c": 2.0}, "hole_density_of_states_mass_mₑ": 5.8, "effective_density_of_valence_states_at_300_K_per_cm3": 3.5e+20, "valence_top_at": "M", "distance_to_the_next_valence_band_eV": 0.0}, "ground_state": {"method": "r²SCAN", "program": "dft", "energy_above_hull_meV_per_atom": 5, "magnetic_order": "none"}, "notes_on_the_results": {"notes": ["Three bands meet at the conduction bottom.", "Three bands meet at the valence top."]}, "run_times": {"this_property": ["r²SCAN single point with band energies (10 atoms, 64 k-points, bands at 56 k-points): 5 s on 4 vCPUs (AMD EPYC).", "r²SCAN single point with band energies, 5 runs (10 atoms, 64 k-points): from 7 s (bands at 243 k-points) to 11 s (bands at 281 k-points) on 16 vCPUs (AMD EPYC), summing to 44 s.", "BoltzTraP2, band interpolation and Boltzmann transport (10 atoms, 8 bands, 792 irreducible k-points): 27 s on 4 vCPUs (Intel Xeon).", "Together these used 14 vCPU-minutes."]}}